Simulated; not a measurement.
{"formula": "CrPaSe4", "space_group": "C2/c", "property": "refractive index and optical absorption", "method": {"name": "r²SCAN by independent particles, moved to HSE06's gap, without excitons, local fields, phonons or spin–orbit coupling", "program": "dft", "known_error": "We have no test on magnets, and in our tests on 54 other crystals with direct gaps over 1.2 eV, it missed the refractive index measured below the gap by 3% on average."}, "notes": ["HSE06 can open a false gap in a magnetic chalcogenide, pnictide or intermetallic compound of V, Cr, Fe, Co or Ni that is really a metal, or make a real gap far too wide: in one of our tests three times the measured one.", "The onsets share the error of HSE06's gap. In our tests on 44 magnetic insulators of 3d metals, HSE06 missed the measured gap, mostly an edge of absorption, by 0.7 eV on average, and was usually too wide.", "Coordinates of k are in the reciprocal axes of the conventional cell.", "The remaining notes are on the crystal's structure and ground state.", "Few compounds of Pa have been made, so a missing competing phase is likelier than usual.", "r²SCAN can choose the wrong magnetic order, or give one to a crystal that really has none."], "caution": "Some of these results are doubtful; see the notes after them.", "values": {"refractive_index_at_long_wavelengths": 3.58, "electronic_permittivity": 12.9, "refractive_index_at_589_nm": 4.3, "refractive_index_at_589_nm_by_polarisation": {"along c": 4.07, "along b": 4.39, "perpendicular to the bc plane": 4.43}, "birefringence_at_long_wavelengths": 0.192, "birefringence_at_589_nm": 0.363, "abbe_number": null, "onset_of_direct_absorption_at_1_per_μm_eV": 1.3, "onset_above_band_gap_eV": 0.33, "onset_of_direct_absorption_at_10_per_μm_eV": 1.61, "direct_absorption_at_589_nm_per_μm": 29, "efficiency_of_an_ideal_solar_cell_0.5_μm_thick_by_direct_absorption_percent": 24.8}, "structure": {"cell": {"a": 8.148, "b": 13.519, "c": 6.403, "beta": 127.12}, "sites": [["Cr", "4e", 0, 0.0741, 0.25], ["Pa", "4e", 0, 0.6358, 0.25], ["Se", "8f", 0.1456, 0.2137, 0.1468], ["Se", "8f", 0.2505, 0.036, 0.7354]], "relaxed_in": "r²SCAN", "starting_structure": "a calculated one from the Alexandria database"}, "ground_state": {"method": "r²SCAN", "program": "dft", "energy_above_hull_meV_per_atom": 44, "magnetic_order": "ferromagnetic"}, "notes_on_the_results": {"notes": ["Every transition is moved up by 0.58 eV, which makes the least direct gap 1.07 eV, as in HSE06. The band gap in HSE06 is 0.98 eV, and without phonons nothing is absorbed between the two.", "The transition across r²SCAN's least direct gap, at a point near k = (0.14, 0, 0.29), is weak: its Kane energy 2|p|²/m is 0.07 eV, as a mean over polarisations. The first transition at that point whose mean Kane energy is 1 eV or more lies 2.43 eV higher.", "Some polarisation reaches 1 per μm at 1.09 eV, and at 1.42 eV all of them do, a spread of 0.32 eV. The first polarisation lies at 25° from a and the last along b, 90° apart.", "Up to 8 eV, the mean ε₂, smoothed by 0.1 eV, has a peak of 15 at 2.4 eV.", "Light of 589 nm lies above the direct gap, so the index there is the real part of a complex one, which we haven't tested and which can change fast with the wavelength. The mean index doesn't rise from 656 nm to 486, where it is 4.38 and 3.54, so it has no Abbe number.", "Sunlight (AM1.5G) offers 49.5 mA/cm² above the band gap of 0.98 eV, of which a film 500 nm thick on a mirror, with no reflection at its front, absorbs 39.5 by direct transitions. With only the radiative loss of a perfect absorber with that gap, a film's efficiency would be 24.8%. That is as uncertain as the absorption near the edge.", "The shift exceeds the gap that it corrects, so the strength of the absorption near the edge is uncertain. Where that absorption is strong, the index is uncertain too, even at long wavelengths. In a magnet one shift for all transitions is crude, and those within an ion's own shell, which colour many such crystals, are missing. If p, d or f levels of Pa form a band edge, spin–orbit coupling mixes them, which can brighten a weak or forbidden transition, though not one that parity forbids, and can shrink the spread between polarisations. r²SCAN misplaces the f levels of Pa, so the transitions from or to them are unreliable.", "The remaining notes are on the crystal's structure and ground state.", "The gap depends on the magnetic order: on the k-points of the final runs in r²SCAN, an order with opposed spins at +6.1 meV per Cr has a gap about 0.3 eV wider than the given order's.", "Without a U, the gap in r²SCAN of a compound with moments on an open d shell can be several times too narrow."]}, "run_times": {"this_property": ["HSE06 single point with band energies, 2 runs (12 atoms, 36 k-points, bands at 11 k-points, spin-polarised): 11 min each on 16 vCPUs (Intel Xeon).", "PBEsol+U single point, 6 runs (12 atoms, 12 k-points, spin-polarised): 18 to 32 s each on 4 vCPUs (Intel Xeon), summing to 2.6 min.", "PBEsol+U search for the lowest filling of the orbitals (12 atoms, 12 k-points, spin-polarised, light settings): 2.5 min on 4 vCPUs (Intel Xeon).", "r²SCAN single point with independent-particle optics, 2 runs (12 atoms, 192 k-points, spin-polarised): 59 s (1 k-point for the optics, 50 empty bands) and 32 min (87 empty bands, k·p interpolation between the k-points) on 16 vCPUs (Intel Xeon).", "Together these used 15 vCPU-hours."]}}